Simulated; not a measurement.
{"property": "hyperfine couplings of a paramagnetic defect, as ESR and ENDOR would see them", "host": "zinc-blende GaAs", "formula": "GaAs", "defect": "Ru on a site of Ga", "symbol": "Ru_Ga", "charge": 0, "spin_S": "1/2", "method": "Every coupling is calculated by DFT, and not measured, in the plane-wave PAW program VASP 6.6.1 (a patched build), with the tensors as in Szász, Hornos, Marsman and Gali (Phys. Rev. B 88, 075202). Each is under its method's name: the screened hybrid HSE06; DD-PBE0, an unscreened hybrid with a share of 1/ε∞ = 0.086 of exact exchange (with ε∞ from r²SCAN in our DFT code); the meta-GGA r²SCAN; or the GGA PBEsol. With less exact exchange a trapped carrier tends to spread further. The cell has 216 sites, on r²SCAN's lattice from our DFT code, with one mean-value k-point, a cutoff of 400 eV and the PAW files As_GW, Ga_GW and Ru_sv_GW. The starting structure and the spin came from an earlier search over sites, shapes and spins, in r²SCAN and HSE06 in our DFT code. HSE06 relaxed it at that spin, aiming at forces under 0.05 eV/Å. Each method was then made self-consistent at that one structure and spin, from HSE06's orbitals. To show the one k-point's error, which is probably smaller in the hybrids, PBEsol was also run on a 2×2×2 Monkhorst–Pack mesh. The contact term includes VASP's perturbative term for the core's polarisation at Ru, which VASP finds with a GGA's potential in every method. It leaves out the frozen core's polarisation at As and Ga. No quadrupole coupling is given for Ga, as the field gradient there depends too much on the PAW file or on spin–orbit coupling. The calculation is scalar-relativistic, with no spin–orbit coupling, and so has no g shift and no orbital term. It has no vibrations either. Nuclear spins, moments and abundances are from EasySpin's table, after Stone (IAEA INDC(NDS)-0658 and 0650).", "lab_check": "For transition-metal guests' own nuclei, the method missed its check against 28 measured couplings: HSE06's median error in a coupling's size was 39%, with 8 within 30%. DD-PBE0's was 39%, r²SCAN's 51% and PBEsol's 48%. Even the 16 d³ and d⁵ ions of V to Fe, which have little orbital moment, were all too small in size in HSE06, by 30 to 57%. The 5 d⁷ and d⁸ ions of Co, Ni and Cu, whose orbital term is left out, were all too large, by 15 to 216%. For nuclei other than transition-metal guests' own, the method passed its check against 73 measured couplings of 45 centres: HSE06's median error in a coupling's size was 7%, with 65 within 30%. DD-PBE0's was 7%, r²SCAN's 10% and PBEsol's 19%. HSE06's median error in 16 measured quadrupole couplings' sizes was 8%, and 58 of 71 centres had the point group of their source's model. Signs weren't checked, and many of the measured values were read from abstracts or from others' tables. Another 8 measured centres have no finished calculation.", "known_error": "In tests in HSE06 on a few centres, the largest coupling of the atom with the most spin changed by up to 7% in a cell twice as large (5 centres, in SiC, AlN, Si₃N₄ and HfO₂), by up to 3% with a higher cutoff and finer grids (9 centres), and by under 1% when relaxed further (10). In the first two of those tests, weaker couplings changed by up to 11% and 6%. All of those were at the Γ point. For five more centres in smaller cells of InGaZnO₄, In₂O₃ and ZnO, three of them at a mean-value point, the higher cutoff and finer grids changed none by over 4%. In narrower gaps the spin reaches further, and the errors are larger: for Se⁺ in Si, in PBEsol, 512 sites on a mesh changed the nearest Si's coupling by about 20%, and a weaker one by over a factor of two. Each PAW file was tested on a few small radicals or free ions, against all-electron X2C in PySCF in the same functional, with the coupling's operator by our own code. Each isotope below has VASP's error in a for the worst test with s-like spin, and for the worst with pure p or d spin, whose a comes from polarisation alone, where there was such a test. Those errors are percentages of the all-electron HSE06 value, and a positive one lies on the side away from zero. With p or d spin, much of r²SCAN's and PBEsol's difference from HSE06 in a is this error in the core's treatment, so b and the atoms' spins compare the functionals more fairly. The field gradients weren't tested in that way. Quadrupole couplings of B, Zn, Ga, Ge and In may be somewhat off. Searching 47 defects again, with three times the random moves, found a state that was over 0.1 eV lower at 5 of their 154 stable charges (3%), all in oxides.", "definitions": "Couplings are for H = S·A·I, with the state's whole spin S, and include the sign of the isotope's magnetic moment. The isotropic part a is the contact term. The axial part b is half of the dipolar principal value of largest size, so an axial tensor has a + 2b along its axis and a − b across it. At g = 2, 28.0 MHz splits a line by 1 mT. Vzz is the electric field gradient's principal value of largest size, and η is |Vxx − Vyy|/|Vzz|. In the methods other than HSE06, b and Vzz are from the principal values whose axes lie nearest to HSE06's. An atom's spin is the net spin, in electrons, of all the space that is nearer to it than to any other atom, so a vacancy's is shared among its neighbours. The parts by angular momentum are those within its PAW sphere, which misses much of a diffuse orbital and can take in some of a neighbour's. Places are in Å from the defect's middle. They and the axes are in the Cartesian frame of the primitive cell below. A small v is a vacancy.", "notes": ["Spin lies in the d shell of Ru. Except in high-spin d⁵ and octahedral d³, the missing orbital term can change its couplings by up to a factor of three, or even their sign.", "The quadrupole coupling of Ru may be somewhat off, through its PAW file."], "structure_in_HSE06": {"in_words": "One Ru lies on a 4-fold site of Ga, with 4 As at 2.37 to 2.42 Å.", "atoms_as_element_x_y_z_spin": ["Ru 0.00 0.00 0.00 0.62", "As 1.42 -1.42 -1.26 0.01", "As 1.42 1.27 1.42 0.01", "As -1.26 -1.42 1.42 0.01", "As -1.39 1.40 -1.39 0.11"]}, "spin_on_all_atoms_by_element": {"HSE06": {"As": 0.21, "Ga": 0.17, "Ru": 0.62}, "DD-PBE0": {"As": 0.27, "Ga": 0.2, "Ru": 0.53}, "r²SCAN": {"As": 0.25, "Ga": 0.2, "Ru": 0.56}, "PBEsol": {"As": 0.31, "Ga": 0.23, "Ru": 0.45}, "PBEsol on the mesh": {"As": 0.32, "Ga": 0.23, "Ru": 0.46}}, "isotopes": {"¹⁰¹Ru": {"I": "5/2", "γ/2π_MHz/T": -2.195, "Q_barn": 0.46, "natural_abundance_percent": 17.06, "tests_on_radicals": {"with pure d spin": {"all_electron_a_in_HSE06_MHz": 149, "VASP's_error_percent": {"HSE06": 1, "r²SCAN": 4, "PBEsol": 0}}}}, "⁷⁵As": {"I": "3/2", "γ/2π_MHz/T": 7.315, "Q_barn": 0.314, "natural_abundance_percent": 100.0, "tests_on_radicals": {"with s-like spin": {"all_electron_a_in_HSE06_MHz": 1127, "VASP's_error_percent": {"HSE06": 2, "r²SCAN": -3, "PBEsol": 3}}, "with pure p spin": {"all_electron_a_in_HSE06_MHz": -25.0, "VASP's_error_percent": {"HSE06": 43, "r²SCAN": 218, "PBEsol": -30}}, "VASP's_error_in_b_in_HSE06_percent": 1}}, "⁶⁹Ga": {"I": "3/2", "γ/2π_MHz/T": 10.248, "Q_barn": 0.171, "natural_abundance_percent": 60.108, "tests_on_radicals": {"with s-like spin": {"all_electron_a_in_HSE06_MHz": 1783, "VASP's_error_percent": {"HSE06": 1, "r²SCAN": -4, "PBEsol": 1}}, "with pure p spin": {"all_electron_a_in_HSE06_MHz": -310, "VASP's_error_percent": {"HSE06": 6, "r²SCAN": 39, "PBEsol": 2}}, "VASP's_error_in_b_in_HSE06_percent": 3}}}, "about_the_shells": "No symmetry was imposed on the runs. The approximate point group has those of the crystal's operations that keep the nearby atoms within 0.07 Å (0.2 Å in a flexible network, if its bonds match), and the main spins and their couplings within 15%, in HSE06 or on a mesh if one was run. Spins and tensors are averaged over it, since the supercell and its k-point often have less symmetry than the defect. Where they split like nuclei by more than that, the group found is too low. A shell is the nuclei of one element that lie about as far from the defect's middle and whose principal values match within about 5% of the largest, by symmetry or by chance. Its values are their mean, and its place, neighbours and axis are those of one of them. Only the defect's own atoms, those with the most spin and the most strongly coupled are given, and none that lies nearly as close to the defect's image in the next cell. The values are for one frozen structure, whose spin can be gathered on fewer atoms than ESR finds. A real centre that hops or tunnels between like distortions shows their average, and one on another of the host's sites may differ.", "approximate_point_group": "C3v", "shells": [{"nucleus": "¹⁰¹Ru", "count": 1, "role": "the defect's own and the one with the most spin in HSE06", "place_Å": "0.00 0.00 0.00", "neighbours": "4 As at 2.37 to 2.42 Å", "spin_on_each_atom": {"HSE06": 0.622, "DD-PBE0": 0.525, "r²SCAN": 0.559, "PBEsol": 0.45, "PBEsol on the mesh": 0.458}, "spin_in_its_sphere_in_HSE06": {"s": 0.003, "p": 0.019, "d": 0.487, "f": -0.001}, "isotropic_a_MHz": {"HSE06": 34.3, "DD-PBE0": 22.4, "r²SCAN": 38.0, "PBEsol": 10.7, "PBEsol on the mesh": 11.0}, "core's_part_of_a_in_HSE06_MHz": 13.3, "axial_b_MHz": {"HSE06": -28.8, "DD-PBE0": -26.3, "r²SCAN": -24.1, "PBEsol": -23.7, "PBEsol on the mesh": -17.7}, "principal_values_in_HSE06_MHz": [63.1, 63.1, -23.3], "axis_of_b_in_HSE06": "0.58 -0.58 0.58", "quadrupole_coupling_eQVzz/h_MHz": {"HSE06": -156, "DD-PBE0": -135, "r²SCAN": -139, "PBEsol": -116, "PBEsol on the mesh": -94.3}, "η_in_HSE06": 0.0}, {"nucleus": "⁷⁵As", "count": 1, "place_Å": "-1.39 1.40 -1.39", "from_the_nearest_atom_with_the_most_spin_Å": 2.42, "neighbours": "1 Ru at 2.42 Å and 3 Ga at 2.45 Å", "spin_on_each_atom": {"HSE06": 0.106, "DD-PBE0": 0.107, "r²SCAN": 0.109, "PBEsol": 0.102, "PBEsol on the mesh": 0.088}, "spin_in_its_sphere_in_HSE06": {"s": 0.008, "p": 0.037, "d": 0.001}, "isotropic_a_MHz": {"HSE06": 192, "r²SCAN": 186, "PBEsol": 147, "PBEsol on the mesh": 102}, "axial_b_MHz": {"HSE06": 26.5, "DD-PBE0": 27.8, "r²SCAN": 28.1, "PBEsol": 27.2, "PBEsol on the mesh": 23.3}, "principal_values_in_HSE06_MHz": [245, 165, 165], "axis_of_b_in_HSE06": "0.58 -0.58 0.58", "quadrupole_coupling_eQVzz/h_MHz": {"HSE06": -64.0, "DD-PBE0": -54.6, "r²SCAN": -58.2, "PBEsol": -47.7, "PBEsol on the mesh": -43.3}, "η_in_HSE06": 0.0}, {"nucleus": "⁶⁹Ga", "count": 3, "place_Å": "2.89 -2.88 0.06", "from_the_nearest_atom_with_the_most_spin_Å": 4.08, "neighbours": "4 As at 2.45 to 2.46 Å", "spin_on_each_atom": {"HSE06": 0.03, "DD-PBE0": 0.031, "r²SCAN": 0.032, "PBEsol": 0.031, "PBEsol on the mesh": 0.025}, "spin_in_its_sphere_in_HSE06": {"s": 0.011, "p": 0.015, "d": 0.002}, "isotropic_a_MHz": {"PBEsol": 212, "PBEsol on the mesh": 149}, "axial_b_MHz": {"HSE06": 7.19, "DD-PBE0": 6.64, "r²SCAN": 7.61, "PBEsol": 5.89, "PBEsol on the mesh": 5.17}, "principal_values_in_HSE06_MHz": [186, 166, 164], "axis_of_b_in_HSE06": "0.49 -0.49 0.72"}, {"nucleus": "⁷⁵As", "count": 3, "caution": "Some of these results are doubtful; see the notes after them.", "place_Å": "-4.23 4.23 -1.39", "from_the_nearest_atom_with_the_most_spin_Å": 6.14, "neighbours": "4 Ga at 2.45 Å", "spin_on_each_atom": {"HSE06": 0.011, "DD-PBE0": 0.012, "r²SCAN": 0.011, "PBEsol": 0.013, "PBEsol on the mesh": 0.012}, "spin_in_its_sphere_in_HSE06": {"s": 0.002, "p": 0.004}, "isotropic_a_MHz": {"HSE06": 50.5, "DD-PBE0": 58.8, "r²SCAN": 57.5, "PBEsol": 68.1, "PBEsol on the mesh": 49.4}, "axial_b_MHz": {"HSE06": 3.16, "DD-PBE0": 3.31, "r²SCAN": 3.39, "PBEsol": 3.34, "PBEsol on the mesh": 3.51}, "principal_values_in_HSE06_MHz": [56.8, 47.9, 46.8], "axis_of_b_in_HSE06": "0.56 -0.56 0.61", "quadrupole_coupling_eQVzz/h_MHz": {"HSE06": 5.09, "DD-PBE0": 6.84, "r²SCAN": 5.73, "PBEsol": 8.66, "PBEsol on the mesh": 5.11}, "η_in_HSE06": 0.23, "notes_on_the_results": {"caution": ["Between the one k-point and the mesh, PBEsol differs by over a third in this shell's quadrupole coupling, so every method is rough there."]}}, {"nucleus": "⁷⁵As", "count": 3, "place_Å": "4.29 1.37 4.29", "from_the_nearest_atom_with_the_most_spin_Å": 6.23, "neighbours": "4 Ga at 2.45 to 2.46 Å", "spin_on_each_atom": {"HSE06": 0.015, "DD-PBE0": 0.016, "r²SCAN": 0.017, "PBEsol": 0.017, "PBEsol on the mesh": 0.015}, "spin_in_its_sphere_in_HSE06": {"s": 0.002, "p": 0.006}, "isotropic_a_MHz": {"PBEsol": 70.9, "PBEsol on the mesh": 53.9}, "axial_b_MHz": {"HSE06": 4.55, "DD-PBE0": 4.86, "r²SCAN": 5.17, "PBEsol": 4.81, "PBEsol on the mesh": 4.44}, "principal_values_in_HSE06_MHz": [56.4, 43.2, 42.4], "axis_of_b_in_HSE06": "0.58 0.57 0.58", "quadrupole_coupling_eQVzz/h_MHz": {"HSE06": 5.57, "DD-PBE0": 6.61, "r²SCAN": 6.09, "PBEsol": 7.54, "PBEsol on the mesh": 7.87}, "η_in_HSE06": 0.65}, {"nucleus": "⁶⁹Ga", "count": 6, "caution": "Some of these results are doubtful; see the notes after them.", "place_Å": "-5.64 5.64 0.04", "from_the_nearest_atom_with_the_most_spin_Å": 7.97, "neighbours": "4 As at 2.45 Å", "spin_on_each_atom": {"HSE06": 0.005, "DD-PBE0": 0.006, "r²SCAN": 0.006, "PBEsol": 0.007, "PBEsol on the mesh": 0.005}, "spin_in_its_sphere_in_HSE06": {"s": 0.002, "p": 0.002}, "isotropic_a_MHz": {"HSE06": 27.7, "DD-PBE0": 36.1, "r²SCAN": 35.0, "PBEsol": 44.2, "PBEsol on the mesh": 28.4}, "axial_b_MHz": {"HSE06": 0.92, "DD-PBE0": 1.01, "r²SCAN": 1.11, "PBEsol": 1.05, "PBEsol on the mesh": 0.86}, "principal_values_in_HSE06_MHz": [29.5, 27.0, 26.6], "axis_of_b_in_HSE06": "-0.38 0.38 0.84", "notes_on_the_results": {"caution": ["Between the one k-point and the mesh, PBEsol differs by over a third in this shell's largest hyperfine coupling, so every method is rough there."]}}, {"nucleus": "⁷⁵As", "count": 3, "caution": "Some of these results are doubtful; see the notes after them.", "place_Å": "1.42 -1.42 -1.26", "from_the_nearest_atom_with_the_most_spin_Å": 2.37, "neighbours": "1 Ru at 2.37 Å and 3 Ga at 2.46 to 2.49 Å", "spin_on_each_atom": {"HSE06": 0.006, "DD-PBE0": 0.016, "r²SCAN": 0.01, "PBEsol": 0.021, "PBEsol on the mesh": 0.026}, "spin_in_its_sphere_in_HSE06": {"s": -0.001, "p": -0.011, "d": 0.005}, "isotropic_a_MHz": {"HSE06": -12.7, "DD-PBE0": -4.43, "r²SCAN": -5.44, "PBEsol": -0.77, "PBEsol on the mesh": 21.4}, "axial_b_MHz": {"HSE06": -5.56, "DD-PBE0": -3.66, "r²SCAN": -4.16, "PBEsol": -2.95, "PBEsol on the mesh": -2.16}, "principal_values_in_HSE06_MHz": [-23.8, -8.32, -5.87], "axis_of_b_in_HSE06": "-0.35 0.35 0.87", "quadrupole_coupling_eQVzz/h_MHz": {"HSE06": -22.4, "DD-PBE0": -21.2, "r²SCAN": -20.9, "PBEsol": -21.6, "PBEsol on the mesh": -19.0}, "η_in_HSE06": 0.35, "notes_on_the_results": {"caution": ["Between the one k-point and the mesh, PBEsol differs by over a third in this shell's largest hyperfine coupling, so every method is rough there."]}}, {"nucleus": "⁶⁹Ga", "count": 3, "caution": "Some of these results are doubtful; see the notes after them.", "place_Å": "2.88 -5.72 2.88", "from_the_nearest_atom_with_the_most_spin_Å": 7.02, "neighbours": "4 As at 2.45 Å", "spin_on_each_atom": {"HSE06": 0.002, "DD-PBE0": 0.003, "r²SCAN": 0.002, "PBEsol": 0.003, "PBEsol on the mesh": 0.002}, "spin_in_its_sphere_in_HSE06": {"s": 0.001, "p": 0.001}, "isotropic_a_MHz": {"HSE06": 19.6, "DD-PBE0": 24.4, "r²SCAN": 23.2, "PBEsol": 28.1, "PBEsol on the mesh": 15.7}, "axial_b_MHz": {"HSE06": 0.52, "DD-PBE0": 0.54, "r²SCAN": 0.59, "PBEsol": 0.52, "PBEsol on the mesh": 0.53}, "principal_values_in_HSE06_MHz": [20.6, 19.1, 19.0], "axis_of_b_in_HSE06": "0.64 -0.43 0.64", "notes_on_the_results": {"caution": ["Between the one k-point and the mesh, PBEsol differs by over a third in this shell's largest hyperfine coupling, so every method is rough there."]}}], "agreement_between_methods": {"about": "Each is against HSE06. The overlap is 1 − Σ|s − s′|/Σ(|s| + |s′|) over all atoms, and is 1 where their spins are the same. The counts and the mean are over the shells above that have a principal value of 5 MHz or more in HSE06, and the mean is of the changes' sizes, in the principal value whose axis lies nearest to that of HSE06's largest.", "DD-PBE0": {"overlap_of_the_atoms'_spins": 0.91, "shells_with_the_same_sign_of_a": "8 of 8", "same_strongest_shell": true, "mean_change_in_the_largest_principal_value_percent": 23}, "r²SCAN": {"overlap_of_the_atoms'_spins": 0.94, "shells_with_the_same_sign_of_a": "8 of 8", "same_strongest_shell": true, "mean_change_in_the_largest_principal_value_percent": 17}, "PBEsol": {"overlap_of_the_atoms'_spins": 0.83, "shells_with_the_same_sign_of_a": "8 of 8", "same_strongest_shell": false, "mean_change_in_the_largest_principal_value_percent": 41}}, "host_crystal": {"space_group": "F-43m", "primitive_cell_Å": ["2.8340 -2.8341 0.0000", "-2.8340 0.0000 -2.8340", "2.8340 2.8341 0.0000"], "supercell_matrix": [[3, 6, 3], [3, 0, 3], [3, 0, -3]], "nearest_image_Å": 17}, "run_times": ["a rough start in PBEsol or PBEsol+U, an HSE06 relaxation, and the couplings in HSE06 and then in the three other methods, and in PBEsol on a mesh, in VASP (216 atoms): 52,031 s on 32 vCPUs (AMD EPYC)."]}